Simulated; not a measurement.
{"molecule": "InHEt2", "what": "The cross section and rate for the ionisation of diethylhydridoindium by electrons, with its polarisability, in the gas", "formula": "C4H11In", "ligands": {"Et": "ethyl"}, "about": "Each species is calculated as one molecule in vacuum, in its lowest form found. Molecules are chosen to fill series, and some have never been made.", "series": ["The ions of MHEt2, in the gas", "The ions of InEt2X, in the gas", "The ions of InHX2, in the gas", "The ions of InH₃₋ₙEtₙ, in the gas", "The ions of InHEtₙ, in the gas"], "method": {"structure": "The lowest form found of the neutral, a singlet, from starts that the learned potential OrbMol-v2 proposed. It was relaxed in ωB97X-D3(BJ), in PySCF.", "cross_section": "The binary-encounter-Bethe (BEB) model of Kim and Rudd (Phys. Rev. A 50, 3954), a formula with no fitted constant, on the binding and kinetic energies of Hartree–Fock orbitals from PySCF 2.15.1. Those are in def2-TZVP. The level with the largest share (100%) of the orbital that ωB97X-D3(BJ)'s ion lacks is moved to ωB97M-V's vertical ionisation energy, as is any that lies above that, and the others keep Hartree–Fock's energies, which are often too deep. The rates depend strongly on those levels, so they're rougher than the peak. It's the total over all the ions that a collision gives, but leaves out excitation followed by autoionisation. Orbitals of like energies are listed together. Atoms beyond Ne have that basis uncontracted, and SBKJC core potentials, after Huo and Kim (Chem. Phys. Lett. 319, 576). Ionisation from those cores is left out.", "on_G₀W₀'s_levels": "The same sum, on ωB97X-D3(BJ)'s orbitals in that basis, with their binding energies from PySCF's G₀W₀ (density-fitted, by analytic continuation), and with no level moved. Each estimates a band of the photoelectron spectrum, without spin–orbit coupling, though beyond about 20 eV a real band often breaks up into satellites. Levels that DFT puts deeper than 40 eV only keep DFT's energies, and are marked so. A level's make-up is Löwdin's, in the free atoms' orbitals.", "dipole_and_polarisability": "ωB97M-V without its VV10 term, in PySCF, with all electrons in x2c-TZVPPall and diffuse functions. The polarisability is the electronic part alone, from the dipole in small static fields."}, "checks_against_measurements": ["On 13 measured peak cross sections of main-group molecules (etchants, CO2 and halides of Si, Ga, Ge and Sn), BEB on Hartree–Fock's levels is off by a mean of 1.54 Å² (20.6%), and it misses the limits that were set beforehand (20% in values, 50% in their differences, and 85% of those with the right sign). Its mean signed error is -9.8%, and its largest is 3.71 Å². Its differences between related molecules are 38% off, and 10 of the 11 that are clearly not zero have the right sign. On those 13, BEB on G₀W₀'s levels is off by 22.7%, and misses the limits too. On 7 more (alcohols, oxides of nitrogen and C2H2), which are too few to judge, the two are off by 12.5% and 20.6%, or 16.1% and 19.5% with a rough value for SiMe4.", "The rates, and the cross sections away from the peak, aren't checked.", "On 240 measured photoelectron bands up to 20 eV, of 50 small closed-shell molecules with no metal (matched in order), G₀W₀ is off by a mean of 0.24 eV (1.6%) and at most 1.0 eV, which passes the limit of 3% that was set beforehand. On 58 measured first bands of closed shells, many with heavy atoms, G₀W₀ is off by a mean of 0.15 eV (1.3%) and at most 0.5 eV, which passes the limit of 3% that was set beforehand. Radicals' aren't checked.", "On 16 measured polarisabilities (of hydrides, halides, three metallocenes and OsO4), ωB97M-V is off by a mean of 0.31 Å³ (3.6%), which passes the limit of 6% that was set beforehand, as do its trends. It had no case like this one, so this counts as unchecked."], "vertical_ionisation_energy_eV": {"ωB97M-V": 8.67, "PBE0-D3(BJ)": 8.39, "r²SCAN-D4": 8.23, "B2GP-PLYP-D3(BJ)": 8.56, "CCSD(T)": 8.7}, "Hartree–Fock_orbitals_[binding_eV,kinetic_eV,electrons]": [[9.2, 32.8, 2, "moved to the ionisation energy"], [10.0, 25.6, 2], [13.0, 27.6, 4], [13.1, 24.0, 2], [13.8, 30.8, 4], [15.3, 25.5, 2], [15.8, 23.9, 4], [16.0, 23.7, 2], [22.1, 35.2, 4], [26.7, 73.9, 4], [27.3, 119.7, 6], [27.8, 82.1, 4], [96.7, 89.6, 6], [144.0, 59.7, 2], [305.0, 436.0, 8]], "BEB_cross_section_Å²": {"10 eV": 0.253, "12 eV": 0.931, "15 eV": 2.42, "20 eV": 5.98, "30 eV": 10.9, "50 eV": 15.1, "70 eV": 15.9, "100 eV": 15.5, "200 eV": 12.3, "500 eV": 7.34, "1000 eV": 4.49}, "its_peak": {"eV": 74, "Å²": 15.9}, "BEB_rate_coefficient_for_Maxwellian_electrons_m³_per_s": {"kT = 2 eV": {"value": 5e-16, "with_the_methods'_highest_and_lowest_ionisation_energies": [4.9e-16, 5.9e-16]}, "kT = 3 eV": {"value": 3.6e-15, "with_the_methods'_highest_and_lowest_ionisation_energies": [3.6e-15, 4e-15]}, "kT = 5 eV": {"value": 2.2e-14, "with_the_methods'_highest_and_lowest_ionisation_energies": [2.2e-14, 2.3e-14]}, "kT = 10 eV": {"value": 1.1e-13, "with_the_methods'_highest_and_lowest_ionisation_energies": [1.1e-13, 1.1e-13]}}, "on_G₀W₀'s_levels": {"G₀W₀_levels_[binding_eV,kinetic_eV,electrons,make-up]": [[8.8, 33.9, 2, "70% C 2p"], [9.5, 26.6, 2, "41% H 1s, 35% C 2p"], [12.4, 28.0, 6, "50% C 2p, 43% H 1s"], [12.8, 32.5, 2, "75% C 2p, 21% H 1s"], [13.1, 28.8, 2, "60% C 2p, 22% H 1s"], [14.4, 26.1, 2, "66% C 2p, 29% H 1s"], [14.8, 24.1, 4, "61% C 2p, 27% H 1s"], [15.0, 24.2, 2, "64% C 2p, 31% H 1s"], [19.8, 36.8, 4, "37% C 2s, 36% H 1s"], [23.3, 92.4, 4, "66% In 4d"], [23.9, 117.4, 6, "96% In 4d"], [24.2, 63.4, 4, "40% C 2s, 36% In 4d"], [84.6, 89.9, 6, "100% In 4p", "DFT's"], [127.7, 60.5, 2, "99% In 4s", "DFT's"], [279.1, 435.6, 8, "99% C 1s", "DFT's"]], "BEB_cross_section_Å²": {"10 eV": 0.281, "12 eV": 0.97, "15 eV": 2.89, "20 eV": 6.88, "30 eV": 12.4, "50 eV": 16.8, "70 eV": 17.6, "100 eV": 17.0, "200 eV": 13.5, "500 eV": 8.0, "1000 eV": 4.88}, "its_peak": {"eV": 72, "Å²": 17.6}, "BEB_rate_coefficient_for_Maxwellian_electrons_m³_per_s": {"kT = 2 eV": 5.6e-16, "kT = 3 eV": 4.1e-15, "kT = 5 eV": 2.5e-14, "kT = 10 eV": 1.3e-13}, "agreement": "Its first level, at 8.82 eV, is 2% above ωB97M-V's vertical ionisation energy. Its peak is 10% above that on Hartree–Fock's levels, and its rate at kT = 3 eV is 15% above theirs."}, "in_ωB97M-V": {"dipole_moment_D": 0.66, "mean_polarisability_Å³": 13.5}, "atoms_in_ωB97X-D3(BJ)_Å": "In 0.000 0.000 0.000; H -1.288 1.117 -0.329; C 1.139 -2.237 1.835; C -0.081 -1.318 1.703; H 2.074 -1.661 1.933; H 1.072 -2.901 2.714; H 1.259 -2.884 0.949; H -1.011 -1.909 1.632; H -0.202 -0.697 2.608; C 1.633 0.898 -2.511; C 1.705 -0.060 -1.319; H 1.540 1.947 -2.185; H 2.528 0.835 -3.156; H 0.758 0.689 -3.149; H 1.826 -1.103 -1.661; H 2.603 0.144 -0.707", "run_times": ["ωB97X-D3(BJ) relaxations of a neutral species, with its vibrations, and its single points in four functionals and with spin–orbit coupling, and its ions at that structure, its Hartree–Fock orbitals and its dipole in small fields, in PySCF (16 atoms): 588 s on 8 vCPUs (AMD EPYC).", "ωB97X-D3(BJ) single points of a neutral and its cation, with the neutral's Hartree–Fock orbitals and G0W0 levels, in PySCF (16 atoms): 74 s on 4 vCPUs (Intel Xeon)."]}